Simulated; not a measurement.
{"formula": "Hf2ZrNbN", "space_group": "P4/mmm", "property": "relaxed structure and formation energy", "method": {"name": "r²SCAN", "program": "dft", "known_error": "On compounds other than oxides and halides in our tests, it missed measured formation enthalpies by 0.06 eV per atom and volumes by 1.6% on average. Its competing phases and elements may have used any of our builds. Put on one zero, their energies agreed within 0.13 meV per atom in nine of ten, but about one magnetic run in fifty ended in another state."}, "notes": ["A learned potential took the relaxation's first steps, and DFT finished it. No distortion of lower symmetry was looked for, except any that an order of spins or orbitals brings, so the crystal may be unstable against one.", "The values with spin–orbit coupling rest on a further run, with no atom moved. All the others leave it out.", "The hull is built from a list of measured and predicted phases of these elements, in the same method. Most of those were relaxed by a learned potential and then loosely by DFT, which in a few left the potential's cell as it was.", "In our tests the cohesive energies of 22 transition metals missed by 0.4 eV per atom on average, and a compound carries its elements' errors in proportion.", "The states at the Fermi level are averaged over about 0.1 eV.", "The formation energy is relative to hcp Hf, ω-Zr (lower in r²SCAN than its usual form), bcc Nb and N₂ molecules.", "Our list of phases has no other structure of this formula, so none was compared."], "structure": {"cell": {"a": 4.425, "c": 4.541}, "sites": [["Hf", "2e", 0, 0.5, 0.5], ["Zr", "1a", 0, 0, 0], ["Nb", "1c", 0.5, 0.5, 0], ["N", "1b", 0, 0, 0.5]], "relaxed_in": "r²SCAN", "before_relaxation": {"source": "a calculated one from the Alexandria database", "space_group": "P4/mmm", "cell": {"a": 4.43, "c": 4.565}, "sites": [["Hf", "2e", 0, 0.5, 0.5], ["Zr", "1a", 0, 0, 0], ["Nb", "1c", 0.5, 0.5, 0], ["N", "1b", 0, 0, 0.5]]}}, "values": {"formation_energy_eV_per_atom": -0.767, "energy_above_hull_meV_per_atom": 72, "cohesive_energy_eV_per_atom": 6.69, "band_gap_eV": 0.0, "states_at_fermi_level_per_eV_per_atom": 0.54, "unenhanced_sommerfeld_coefficient_mJ_per_K2_per_mol_of_atoms": 1.27, "density_g_per_cm3": 10.37, "volume_Å3_per_atom": 17.79, "magnetic_order": "none", "formation_energy_with_spin_orbit_eV_per_atom": -0.77, "band_gap_with_spin_orbit_eV": 0.0, "states_at_fermi_level_with_spin_orbit_per_eV_per_atom": 0.54, "dimensions_of_bonding": 3, "is_polar": false, "nearest_neighbours_Å": {"Hf–N": 2.21, "Zr–N": 2.27, "Zr–Nb": 3.13}, "neighbours": {"Hf": "2 N at 2.21 Å (180° apart), 4 Hf at 3.13 Å, 4 Zr at 3.17 Å and 4 Nb at 3.17 Å", "Zr": "2 N at 2.27 Å (180° apart), 4 Nb at 3.13 Å and 8 Hf at 3.17 Å", "Nb": "4 Zr at 3.13 Å and 8 Hf at 3.17 Å [cuboctahedron]", "N": "4 Hf at 2.21 Å and 2 Zr at 2.27 Å [NHf₄Zr₂ octahedron]"}, "lowest_mixture_of_other_formulas": [{"formula": "Hf3N", "space_group": "P6_322", "share_of_atoms": 0.5, "formation_energy_eV_per_atom": -1.051, "structure_is_from": "Alexandria"}, {"formula": "Zr2N", "space_group": "P4_2/mnm", "share_of_atoms": 0.225, "formation_energy_eV_per_atom": -1.38, "structure_is_from": "the Materials Project"}, {"formula": "Nb", "share_of_atoms": 0.2}, {"formula": "HfZr2", "space_group": "P6/mmm", "share_of_atoms": 0.075, "formation_energy_eV_per_atom": -0.03, "structure_is_from": "OQMD"}], "energy_above_that_mixture_meV_per_atom": 72}, "notes_on_the_results": {"notes": ["No lower state came from starting with parallel or opposed spins."]}, "run_times": {"relaxation_and_ground_state": ["The learned potential PET-MAD, first guess at the structure, which DFT may not use (5 atoms): 12 s on 4 vCPUs (AMD EPYC).", "r²SCAN single point, 14 runs: from 6 s (5 atoms, 360 k-points, light settings) to 25 s (10 atoms, 180 k-points, spin-polarised, light settings) on 4 vCPUs, summing to 2.8 min.", "r²SCAN relaxation, 2 runs (5 atoms): 12 s (432 k-points, 6 steps) and 16 s (972 k-points, 5 steps) on 4 vCPUs (AMD EPYC).", "r²SCAN single point with band energies (5 atoms, 490 k-points, bands at 224 k-points): 11 s on 4 vCPUs (AMD EPYC).", "r²SCAN single point with density of states (5 atoms, 250 k-points, 2,000-point k-mesh for the density of states): 12 s on 4 vCPUs (AMD EPYC).", "r²SCAN+SOC single point with density of states (5 atoms, 250 k-points, 2,000-point k-mesh for the density of states): 9 s on 16 vCPUs (AMD EPYC).", "Together these used 18 vCPU-minutes."]}}